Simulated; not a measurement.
{"formula": "LuAl3C3", "space_group": "P6_3/mmc", "property": "phonon spectrum", "method": {"name": "harmonic phonons by finite displacements in r²SCAN", "program": "Our DFT code for the forces and phonopy 4.13 for the interpolation, with our own scripts for the force constants and sums", "known_error": "In our tests of r²SCAN, 11 of 136 crystals with a measured structure had an imaginary mode, and in 7 crystals whose lowest mode was at 20i to 73i cm⁻¹, VASP's lay within 9 cm⁻¹ of it."}, "notes": ["The force constants are from frozen waves at 4 distinct wavevectors, on a superlattice that is at least 6 Å across.", "The LO–TO splitting is from Born charges and ε∞ found by perturbation theory in our DFT code with r²SCAN.", "The zone's boundary is listed only where a wave doubles the cell.", "The dispersion's lines are in the reciprocal axes of the conventional cell, and run from Γ up to the wave that doubles the primitive cell. A point with * is interpolated, which is least sure for the lowest branches, and can make a real mode imaginary. At ζ = 0 the longitudinal modes have their shift for that direction. On a superlattice under 10 Å across, a low mode with * can be off by half or more, as one was in our test of HfVGe. A mode with * that lies below the lowest calculated one may be the interpolation's own error.", "A negative frequency is an imaginary one."], "caution": "Some of these results are doubtful; see the notes after them.", "values": {"has_imaginary_modes": true, "most_imaginary_frequency_cm-1": -89, "most_imaginary_at": "M", "highest_frequency_cm-1": 847, "optical_frequencies_at_gamma_cm-1": [59, 69, 69, 115, 136, 136, 137, 137, 185, 216, 216, 236, 236, 258, 265, 265, 274, 274, 332, 385, 400, 506, 539, 539, 539, 539, 572, 572, 572, 572, 614, 636, 637, 751, 751, 751, 751, 779, 847], "frequencies_at_zone_boundary_cm-1": {"M": [-89, -30, 103, 108, 109, 111, 166, 168, 226, 227, 306, 309, 332, 350, 352, 352, 365, 374, 398, 399, 431, 432, 440, 447, 476, 486, 537, 538, 551, 551, 558, 559, 630, 655, 665, 679, 734, 734, 745, 745, 760, 760], "L": [-66, -66, 108, 108, 109, 109, 167, 167, 227, 227, 308, 308, 340, 340, 351, 351, 372, 372, 399, 399, 433, 433, 441, 441, 482, 482, 538, 538, 551, 551, 558, 558, 640, 640, 675, 675, 734, 734, 745, 745, 760, 760], "A": [48, 48, 48, 48, 72, 72, 136, 136, 136, 136, 208, 208, 226, 226, 226, 226, 271, 271, 271, 271, 338, 338, 394, 394, 539, 539, 539, 539, 572, 572, 572, 572, 612, 612, 636, 636, 751, 751, 751, 751, 847, 847]}, "dispersion_cm-1": {"(ζ, 0, 0)": {"ζ = 0": [0, 0, 0, 59, 69, 69, 115, 136, 137, 137, 152, 185, 216, 216, 236, 236, 258, 265, 270, 274, 274, 332, 385, 400, 506, 539, 539, 539, 571, 571, 572, 572, 614, 636, 637, 650, 751, 751, 751, 779, 815, 847], "ζ = 1/4*": [-65, 40, 93, 96, 110, 110, 140, 158, 180, 188, 266, 274, 281, 285, 292, 296, 311, 314, 347, 351, 352, 367, 415, 425, 477, 498, 534, 543, 544, 545, 559, 560, 615, 633, 643, 672, 748, 749, 755, 773, 794, 800], "ζ = 1/2": [-89, -30, 103, 108, 109, 111, 166, 168, 226, 227, 306, 309, 332, 350, 352, 352, 365, 374, 398, 399, 431, 432, 440, 447, 476, 486, 537, 538, 551, 551, 558, 559, 630, 655, 665, 679, 734, 734, 745, 745, 760, 760]}, "(ζ, ζ, 0)": {"ζ = 0": [0, 0, 0, 59, 69, 69, 115, 136, 137, 137, 152, 185, 216, 216, 236, 236, 258, 265, 270, 274, 274, 332, 385, 400, 506, 539, 539, 539, 571, 571, 572, 572, 614, 636, 637, 650, 751, 751, 751, 779, 815, 847], "ζ = 1/3*": [-86, -86, 90, 91, 146, 146, 146, 146, 315, 317, 355, 355, 360, 360, 376, 380, 380, 381, 413, 413, 429, 431, 431, 432, 475, 475, 525, 525, 596, 601, 601, 602, 606, 606, 614, 614, 721, 721, 729, 729, 771, 772], "ζ = 5/12*": [-90, -65, 96, 100, 123, 124, 160, 161, 270, 270, 336, 340, 350, 357, 366, 367, 370, 372, 407, 409, 423, 429, 436, 437, 475, 481, 533, 539, 559, 564, 573, 574, 621, 641, 646, 658, 731, 732, 733, 733, 766, 767], "ζ = 1/2": [-89, -30, 103, 108, 109, 111, 166, 168, 226, 227, 306, 309, 332, 350, 352, 352, 365, 374, 398, 399, 431, 432, 440, 447, 476, 486, 537, 538, 551, 551, 558, 559, 630, 655, 665, 679, 734, 734, 745, 745, 760, 760]}, "(0, 0, ζ)": {"ζ = 0": [0, 0, 0, 69, 69, 115, 136, 136, 137, 137, 185, 216, 216, 221, 236, 236, 265, 265, 274, 274, 332, 347, 385, 400, 539, 539, 539, 539, 571, 571, 572, 572, 610, 614, 636, 637, 751, 751, 751, 751, 847, 847], "ζ = 1/4*": [25, 25, 37, 64, 64, 102, 136, 136, 137, 137, 194, 218, 219, 219, 233, 233, 267, 267, 273, 273, 333, 344, 388, 398, 539, 539, 539, 539, 571, 571, 572, 572, 611, 614, 636, 637, 751, 751, 751, 751, 847, 847], "ζ = 1/2": [48, 48, 48, 48, 72, 72, 136, 136, 136, 136, 208, 208, 226, 226, 226, 226, 271, 271, 271, 271, 338, 338, 394, 394, 539, 539, 539, 539, 572, 572, 572, 572, 612, 612, 636, 636, 751, 751, 751, 751, 847, 847]}}, "density_of_states": {"bin_width_cm-1": 50, "percent_of_modes": [0, 3, 8, 5, 3, 6, 10, 10, 8, 4, 7, 8, 6, 3, 7, 6, 1], "percent_imaginary": 3.9}, "mean_frequency_cm-1": null, "zero_point_energy_meV_per_atom": null, "vibrational_entropy_J_per_K_mol_atoms": null, "isochoric_heat_capacity_J_per_K_mol_atoms": null}, "structure": {"cell": {"a": 3.388, "c": 17.041}, "sites": [["Lu", "2a", 0, 0, 0], ["Al", "2c", "1/3", "2/3", 0.25], ["Al", "4f", "1/3", "2/3", 0.6323], ["C", "2d", "1/3", "2/3", 0.75], ["C", "4f", "1/3", "2/3", 0.0906]], "relaxed_in": "r²SCAN", "starting_structure": "a calculated one from the Materials Project"}, "ground_state": {"method": "r²SCAN", "program": "our DFT code", "energy_above_hull_meV_per_atom": 0, "magnetic_order": "none"}, "notes_on_the_results": {"notes": ["There are imaginary modes at 2 of the 4 wavevectors that were calculated. The lowest calculated mode is 89i cm⁻¹ at M. It has 82% of its kinetic energy on Al and 11% on C, and moves the atoms mostly along c. Al moves furthest. So the crystal would distort at 0 K, unless zero-point motion prevents it. Heat can make such a structure stable, which harmonic phonons can't show.", "The optical frequencies at Γ are without the shift of the longitudinal modes, which takes none above the highest.", "The sums over the modes don't count as values, since they need every mode to be real. With every imaginary mode, which is 3.9% of all, taken as a real one of the same size, the sums over the zone give a mean frequency of 420 cm⁻¹, a zero-point energy of 78.1 meV per atom, and at 298 K an entropy of 16.7 and a heat capacity of 17.5 J/(K·mol of atoms). The lowest gap in the spectrum runs from 449 to 472 cm⁻¹.", "The remaining notes are on the crystal's structure and ground state.", "In r²SCAN, a gap as narrow as this crystal's is often half the real one, or less."]}, "run_times": {"this_property": ["Our DFT code, r²SCAN single point, 5 runs: from 18 s (14 atoms, 576 k-points) to 3.6 min (28 atoms, 288 k-points) on 4 vCPUs (Intel Xeon), summing to 11 min.", "Our DFT code, r²SCAN single point, 24 runs: from 17 s (14 atoms, 576 k-points) to 70 s (28 atoms, 288 k-points) on 16 vCPUs, summing to 15 min.", "Our DFT code, r²SCAN single point (28 atoms, 288 k-points): 4 s on one H100 GPU.", "Our DFT code, r²SCAN DFPT permittivity and Born charges with their ground state (14 atoms, 162 k-points, 507-point k-mesh for the density and further k-points of its own for the field's response): 91 s on 4 vCPUs (AMD EPYC 9R45).", "phonopy, phonon spectrum and thermal properties from given force constants (14 atoms): 7 s on 4 vCPUs (Intel Xeon).", "phonopy, phonon density of states from given force constants (14 atoms): 2 s on 4 vCPUs (AMD EPYC).", "phonopy, phonon dispersion from given force constants (14 atoms): 1 s on 4 vCPUs (Intel Xeon).", "Together these used 4.9 vCPU-hours and 4 s of an H100."]}}